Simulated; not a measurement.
{"formula": "CuFeCrS4", "space_group": "P4_122", "property": "relaxed structure and formation energy", "method": {"name": "r²SCAN", "program": "dft", "known_error": "On magnetic metals in our tests, it missed measured formation enthalpies by 0.08 eV per atom and volumes by 2% on average. Its competing phases and elements may have used any of our builds. Put on one zero, their energies agreed within 0.13 meV per atom in nine of ten, but about one magnetic run in fifty ended in another state."}, "notes": ["A learned potential took the relaxation's first steps, and DFT finished it. No distortion of lower symmetry was looked for, except any that an order of spins or orbitals brings, so the crystal may be unstable against one.", "The hull is built from a list of measured and predicted phases of these elements, in the same method. Most of those were relaxed by a learned potential and then loosely by DFT, which in a few left the potential's cell as it was.", "In our tests the cohesive energies of 22 transition metals missed by 0.4 eV per atom on average, and a compound carries its elements' errors in proportion.", "A label such as S1 counts that element's sites, in the structure's order.", "Our list of phases has no other structure of this formula, so none was compared.", "r²SCAN can give a metal moments that are too large, or that the real one lacks, and can choose the wrong order."], "caution": "Some of these results are doubtful; see the notes after them.", "structure": {"cell": {"a": 6.877, "c": 9.713}, "sites": [["Cu", "4c", 0.2441, 0.2441, 0.375], ["Fe", "4a", 0, 0.2523, 0], ["Cr", "4b", 0.5, 0.2504, 0], ["S", "8d", 0.0177, 0.2427, 0.7621], ["S", "8d", 0.2436, 0.4839, 0.9958]], "relaxed_in": "r²SCAN", "before_relaxation": {"source": "a calculated one from the Open Quantum Materials Database", "space_group": "P4_122", "cell": {"a": 6.835, "c": 9.662}, "sites": [["Cu", "4c", 0.2496, 0.2496, 0.375], ["Fe", "4a", 0, 0.2429, 0], ["Cr", "4b", 0.5, 0.2443, 0], ["S", "8d", 0.0146, 0.2435, 0.7625], ["S", "8d", 0.2443, 0.4781, 0.994]]}}, "values": {"formation_energy_eV_per_atom": -0.669, "energy_above_hull_meV_per_atom": 42, "cohesive_energy_eV_per_atom": 4.08, "band_gap_eV": 0.0, "states_at_fermi_level_per_eV_per_atom": 0.11, "unenhanced_sommerfeld_coefficient_mJ_per_K2_per_mol_of_atoms": 0.26, "density_g_per_cm3": 4.33, "volume_Å3_per_atom": 16.41, "magnetic_order": "antiferromagnetic", "kind_of_order_is_decided_in_this_method": true, "net_moment_μB_per_formula_unit": 0.0, "dimensions_of_bonding": 3, "is_polar": false, "nearest_neighbours_Å": {"Cu–S": 2.24, "Fe–S": 2.31, "Cr–S": 2.38}, "neighbours": {"Cu": "4 S (2 at 2.24 and 2 at 2.25 Å) [CuS₄ tetrahedron]", "Fe": "6 S (2 at 2.31 and 4 at 2.32 Å) [FeS₆ octahedron, angles 84 to 94°]", "Cr": "6 S (2 at 2.38 and 4 at 2.39 Å) [CrS₆ octahedron, angles 84 to 96°]", "S1": "1 Cu at 2.24 Å, 2 Fe at 2.32 Å and 1 Cr at 2.39 Å", "S2": "1 Cu at 2.25 Å, 1 Fe at 2.31 Å and 2 Cr at 2.38 and 2.39 Å"}, "shortest_distances_of_other_pairs_Å": {"Fe–Cr": 3.43, "Cr–Cr": 3.43, "Fe–Fe": 3.45, "Cu–Fe": 3.99}, "lowest_mixture_of_other_formulas": [{"formula": "CuCr2S4", "space_group": "Fd-3m", "share_of_atoms": 0.5, "formation_energy_eV_per_atom": -0.89, "structure_is_from": "the Materials Project"}, {"formula": "CuFeS2", "space_group": "I-42d", "share_of_atoms": 0.286, "formation_energy_eV_per_atom": -0.539, "structure_is_from": "the Materials Project"}, {"formula": "FeS2", "space_group": "Pnnm", "share_of_atoms": 0.214, "formation_energy_eV_per_atom": -0.518, "structure_is_from": "the Materials Project"}], "energy_above_that_mixture_meV_per_atom": 42}, "notes_on_the_results": {"notes": ["The states at the Fermi level are averaged over about 0.1 eV. Its bands overlap so little that this average may be what gives it most of them, so they and the Sommerfeld coefficient are only rough.", "Through its 4 S, Cu shares corners with 6 Fe and 6 Cr. Through its 6 S, Fe shares edges with 2 Fe and 4 Cr, and corners with 6 Cu. Through its 6 S, Cr shares edges with 4 Fe and 2 Cr, and corners with 6 Cu.", "The formation energy is relative to fcc Cu, ferromagnetic bcc Fe, antiferromagnetic bcc Cr and orthorhombic S₈.", "The FeS₂ in the mixture lies 11 meV per atom below its usual form, which is in space group Pa-3 (COD 7700358).", "In its magnetic order, a distortion shifts atoms by up to 0.03 Å, which is averaged out in the structure that is given.", "Any gap is under 0.05 eV, as the valence and conduction bands touch or nearly do. They are at most 0.02 eV apart.", "Its bands, in r²SCAN, touch or overlap only slightly, and that functional can close a real gap."]}, "run_times": {"relaxation_and_ground_state": ["The learned potential PET-OMat, first guess at the structure, which DFT may not use (28 atoms): 9 s on 4 vCPUs (AMD EPYC).", "r²SCAN single point, 2 runs (28 atoms): 39 s (96 k-points, light settings) and 63 s (36 k-points, spin-polarised) on 4 vCPUs (AMD EPYC).", "r²SCAN single point, 50 runs (spin-polarised): from 23 s (28 atoms, 96 k-points, light settings) to 4.3 min (28 atoms, 192 k-points) on 16 vCPUs (AMD EPYC), summing to 62 min.", "r²SCAN relaxation, 6 runs (spin-polarised): from 59 s (28 atoms, 96 k-points, 5 steps) to 4.5 min (56 atoms, 54 k-points, 5 steps) on 16 vCPUs (AMD EPYC), summing to 14 min.", "r²SCAN single point with band energies, 3 runs (28 atoms, 192 k-points, spin-polarised): from 99 s (bands at 24 k-points) to 4.1 min (bands at 162 k-points) on 16 vCPUs (AMD EPYC), summing to 8.1 min.", "Together these used 23 vCPU-hours."]}}